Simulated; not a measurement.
{"formula": "Fe4NiPd15", "space_group": "P4/mmm", "property": "orbital make-up of the electronic states", "method": {"name": "r²SCAN, with Löwdin's projections of the states", "program": "our DFT code", "known_error": "In our tests on 61 crystals, our DFT code and VASP agreed within 0.05 eV on a centre and 1 point on a share nine times in ten, but another choice of orbitals often changes a share by 10 to 60% of itself, and typically moves a centre by 0.1 eV, or by 0.3 for an early metal's d and 0.7 for a metal's p."}, "notes": ["Our DFT code projects the states on free atoms' orbitals, made orthogonal by Löwdin's method, and our own script averages over energy, so counts and shares are approximate.", "A shell's centre is the mean energy of the middle 80% of its filled states, over all its element's atoms, and its marks are the means around their 10% and 90% points. Its count includes its share of the bonds, so a formally empty shell has one too.", "Energies are from the Fermi level, and states are counted down to −12 eV. A shell may have gaps between its marks, so its centre is a mean and needn't be a level. Weight in a distant band can pull a mark far out, and the centre too.", "Densities of states are of both spins, and are converged to about 5%, except beside narrow peaks and in dips. Those at the Fermi level are averaged over about 0.1 eV, so beside a steep edge they take in its tail.", "The rest of the states lies in shells that aren't named, such as most elements' outer s, or in no orbital, as between the atoms. Most metals' empty p shells aren't projected on, so their neighbours' counts and shares take in part of that weight.", "The remaining notes are on the crystal's structure and ground state.", "r²SCAN puts the magnetic metals Cr, Fe and Co too low in energy beside many of their compounds, so one that has been made can seem unstable, most of all where that element is among its competing phases.", "r²SCAN can give a metal moments that are too large, or that the real one lacks, and can choose the wrong order."], "values": {"filled_shells": {"Fe 3d": {"electrons_per_atom": 6.3, "centre_eV": -4.08, "lower_mark_eV": -5.6, "upper_mark_eV": -1.3}, "Ni 3d": {"electrons_per_atom": 8.6, "centre_eV": -2.35, "lower_mark_eV": -4.2, "upper_mark_eV": -0.8}, "Pd 4d": {"electrons_per_atom": 9.3, "centre_eV": -2.96, "lower_mark_eV": -5.1, "upper_mark_eV": -1.0}}, "states_at_the_fermi_level_per_eV_per_atom": 0.64, "mean_states_per_eV_per_atom_in_ranges_from_the_fermi_level": {"−1.5 to 0 eV": 1.16, "−0.3 to 0 eV": 0.72, "0 to 0.3 eV": 0.65, "0 to 1.5 eV": 0.81}, "shares_at_the_fermi_level_percent": {"Pd 4d": 62, "Fe 3d": 12, "Ni 3d": 11, "the rest": 15}, "states_at_the_fermi_level_per_eV_per_atom_of_its_element": {"Fe 3d": 0.39, "Ni 3d": 1.44, "Pd 4d": 0.53}}, "structure": {"cell": {"a": 3.856, "c": 19.247}, "sites": [["Fe", "2g", 0, 0, 0.1968], ["Fe", "2g", 0, 0, 0.3994], ["Ni", "1a", 0, 0, 0], ["Pd", "1c", 0.5, 0.5, 0], ["Pd", "2e", 0, 0.5, 0.5], ["Pd", "2h", 0.5, 0.5, 0.1996], ["Pd", "2h", 0.5, 0.5, 0.3997], ["Pd", "4i", 0, 0.5, 0.1001], ["Pd", "4i", 0, 0.5, 0.2995]], "relaxed_in": "r²SCAN", "starting_structure": "a calculated one from the Alexandria database"}, "ground_state": {"method": "r²SCAN", "program": "our DFT code", "energy_above_hull_meV_per_atom": 28, "magnetic_order": "ferromagnetic"}, "notes_on_the_results": {"notes": ["Within 1.5 eV of the Fermi level the density of states, per eV and atom and averaged over about 0.1 eV, is highest (2.11) at the lower end of that range. Within 1.5 eV of the Fermi level it is lowest (0.27) at the upper end of that range."]}, "run_times": {"this_property": ["Our DFT code, r²SCAN single point with density of states (20 atoms, 243 k-points, 1,156-point k-mesh for the density of states, spin-polarised): 13 min on 16 vCPUs (Intel Xeon)."]}}